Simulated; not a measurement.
{"step": "cyclo[CH(SiH3)CHCHCHCH]* → (Cp)* + SiH3*", "abbreviations": {"Cp": "cyclopentadienyl, C5H5"}, "face": "tetragonal MoSi₂(112)", "about": "Part of a network of reactions for the thermal atomic layer deposition of MoSi2 on itself. The slab was cut from the crystal at rev-vdW-DF2's lattice (a = 3.215, c = 7.867 Å), and is 8.3 Å thick, with its lowest 57% of atoms held and Si outermost. In rev-vdW-DF2 it had the lowest surface energy of 19 endings of 9 low-index faces that aren't polar, each in its smallest cell, at chemical potentials midway between those of the film's equilibria with its two neighbouring solids. In rev-vdW-DF2's tests of this slab with Cl, CO and an adatom, a finer k-mesh than the energies' moved an energy of adsorption by up to 0.02 eV (1.8%), a wider cell (where the site was the same) by 0.03 eV (2.3%), and more held layers by 0.09 eV (7.4%), where the percentages are of those energies' mean size. Its outer atoms shift off their symmetric places, in patterns that lie within 0.02 eV a cell of one another. The film is taken to be this form of the crystal, though it may grow in another, or be amorphous.", "method": "Plane-wave PAW DFT in our DFT code. rev-vdW-DF2 made the structures and vibrations, from starts that learned potentials proposed, and r²SCAN+rVV10, optB88-vdW and RPBE are single points on those structures. optB88-vdW is close kin to rev-vdW-DF2, so their agreement shows little, and RPBE has no dispersion, so it binds large fragments too weakly. A star marks what is adsorbed. Each fragment is alone in its cell on a clean face, where a film that grows is crowded and rough. Energies are electronic, with no zero-point energy unless they say so. The slab is Mo24Si60, with its lowest 48 atoms held, in a cell of 1.24 nm² by 27.5 Å, with a dipole correction. Its k-mesh is 2×2 shifted for structures and 3×3 for energies, which are extrapolated from a Gaussian smearing of 0.2 eV. Each energy had a search for lower electronic states. rev-vdW-DF2's also tested for a magnet, and the other methods have spin only where it found one. Wavenumbers are with the slab held still, so by the reduced mass the stretch of a bond to one of its atoms is too low, by up to about half where that atom is much the lighter. Reactants and products are each at their lowest found, and apart, from runs that aren't among those timed here. For a metal complex that any cycle doses, a whole silane, H2, O2, O3 and N2O, that is only among the forms in which it lands from the gas. Free molecules and solids were relaxed in rev-vdW-DF2 too, in cells and meshes of their own, and each method has one cutoff for them and the slab. Atoms count as bonded within 1.22 times the sum of their covalent radii plus 0.1 Å, and hollows of different stacking aren't told apart.", "search": "The learned potential PET-MAD began 18 scans and 40 guesses with the bonds half made, and refined the lowest, which it also tried at 24 other places. Another learned potential climbed from 32 copies of the lowest tops. DFT tried 4 of the lowest paths, and a lower one may exist. Moves between sites and conformers are taken to be faster than the step. One calculator jumped between all these structures, which is the likely cause of any warning on its trajectory's energy.", "known_errors": ["Against 15 barriers of small molecules on Ru, Rh, Ir and NiAl, derived from measurements (three are those of functionals that match molecular beams, one of them RPBE), the mean absolute error was 0.41 eV (46% of the mean size) in rev-vdW-DF2, 0.50 (55%) in r²SCAN+rVV10, 0.35 (39%) in optB88-vdW and 0.16 (18%) in RPBE. On average rev-vdW-DF2 put the 7 from the gas 0.56 eV (77%) too low, the 5 splittings on the surface 0.29 eV (31%) too low and the 3 recombinations 0.28 eV (22%) too high. In rev-vdW-DF2, 29 differences between them of over 0.2 eV (0.87 on average) were 58% off, and 86% had the right sign. So rev-vdW-DF2 missed our pass mark (0.2 eV and 25%, with differences under 50% off and 85% right in sign). RPBE met it. Trends between faces are barely tested. No measured case had a halogen, a precursor or a large ligand, or was on Mo or a silicide.", "A random 162 steps were searched again on PET-MAD alone, about three times as hard and from another seed. In rev-vdW-DF2 its top was over 0.1 eV lower (about 14% of a typical barrier) in 24, and that much higher in 11. Only 10 of the lower ones were converged saddles that lead to the products, and those were at most 0.5 eV lower.", "As a test of the program alone, VASP made r²SCAN+rVV10 single points on the same structures for 1099 steps of smaller fragments without spin. Its barriers differed from our DFT code's by a mean 0.004 eV (0.6% of their mean size), and by at most 0.03."], "outcome": "The top is a saddle that was converged on DFT's forces, with a negative curvature along its mode. DFT relaxations from its two sides gave the structures before and after it. Those could stop at 0.05 eV/Å, so either may be a shelf and no true minimum.", "top_above_the_reactants_eV": {"rev-vdW-DF2": 1.47, "r²SCAN+rVV10": 1.55, "optB88-vdW": 1.51, "RPBE": 1.35, "range": "0.20 eV, 14% of their mean size (0.08 eV without RPBE)"}, "top_above_the_free_molecule_eV": {"rev-vdW-DF2": -0.23, "r²SCAN+rVV10": -0.25, "optB88-vdW": -0.24, "RPBE": 0.74, "range": "0.99 eV, 271% of their mean size (0.02 eV without RPBE)", "signs": "differ, but only by RPBE's"}, "reaction_energy_eV": {"rev-vdW-DF2": -0.11, "r²SCAN+rVV10": -0.18, "optB88-vdW": -0.13, "RPBE": -0.19, "range": "0.08 eV, 52% of their mean size (0.07 eV without RPBE)", "signs": "agree"}, "rates": {"about": "By transition-state theory, at kT/h over the highest in free energy of the top and the two sides, with no tunnelling, diffusion or count of equivalent paths. Where two fragments meet, a constant is per site, and is to be multiplied by both coverages. The adsorbate's atoms vibrate harmonically on a rigid slab, with imaginary modes and those under 50 cm⁻¹ raised to that, which understates the entropy of what is loosely bound.", "°C": [200, 300, 400], "forward": {"rev-vdW-DF2_zero_point_change_to_the_top_eV": -0.06, "rev-vdW-DF2_prefactor_over_the_top_at_300_°C_per_s": "1.7e+13", "log10_rate_constant_per_s": {"rev-vdW-DF2": [-1.9, 0.8, 2.7], "r²SCAN+rVV10": [-2.7, 0.2, 2.2], "optB88-vdW": [-2.2, 0.5, 2.5], "RPBE": [-0.6, 1.9, 3.7], "range": [2.1, 1.7, 1.5], "range_without_RPBE": [0.8, 0.6, 0.5]}}, "backward": {"rev-vdW-DF2_zero_point_change_to_the_top_eV": -0.02, "rev-vdW-DF2_prefactor_over_the_top_at_300_°C_per_s": "1.0e+13", "log10_rate_constant_per_s": {"rev-vdW-DF2": [-3.7, -0.7, 1.4], "r²SCAN+rVV10": [-5.2, -2.0, 0.3], "optB88-vdW": [-4.2, -1.2, 1.0], "RPBE": [-3.2, -0.3, 1.7], "range": [2.0, 1.7, 1.4], "range_without_RPBE": [1.5, 1.3, 1.1]}}, "from_the_gas": {"about": "Of an ideal gas that is trapped at every collision, and then either leaves or takes this step, on 15 sites a nm².", "collisions_per_site_and_s_at_10_Pa": [8200.0, 7500.0, 6900.0], "log10_chance_per_collision": {"rev-vdW-DF2": [-2.8, -3.1, -3.3], "r²SCAN+rVV10": [-2.6, -3.0, -3.2], "optB88-vdW": [-2.7, -3.1, -3.3], "RPBE": [-13.2, -11.7, -10.6], "range": [10.6, 8.7, 7.4], "range_without_RPBE": [0.2, 0.1, 0.1]}}}, "in_rev-vdW-DF2": {"apart": {"cyclo[CH(SiH3)CHCHCHCH]*": "C to 1 Si (×2)", "(Cp)*": "C to 1 Si (×3)", "SiH3*": "Si to 1 Si"}, "along_the_path": {"before": {"eV_against_the_top_on_the_structures_mesh": -0.32, "parting_Si1–C5_Å": 1.92, "bonded": "no bond to the slab"}, "top": {"eV_against_the_top_on_the_structures_mesh": 0.0, "parting_Si1–C5_Å": 2.08, "bonded": "C to 1 Si"}, "after": {"eV_against_the_top_on_the_structures_mesh": -1.38, "parting_Si1–C5_Å": 3.79, "bonded": "Si to 1 Si; C to 1 Si"}}, "at_the_top": {"bonds_to_the_slab_Å": {"C13–Si(s)": [2.07]}, "own_bonds_Å": {"Si1–H2": 1.49, "Si1–H3": 1.49, "Si1–H4": 1.5, "Si1–C5": 2.08, "C5–C7": 1.43, "C7–C9": 1.4, "C9–C11": 1.39, "C5–C13": 1.52, "C11–C13": 1.46}, "bader_charge_e": -0.21, "bader_charges_e": {"Si1": 2.4, "C5": -0.42, "C7": -0.04, "C9": -0.02, "C11": -0.03, "C13": -0.46}, "work_function_eV": {"clean": 4.58, "with_it": 3.79}, "largest_move_of_a_slab_atom_Å": 0.13, "wavenumbers_cm-1": "135i 45 67 103 117 160 182 235 255 313 529 565 621 681 722 737 754 786 810 826 847 878 906 916 950 991 1044 1067 1091 1182 1246 1337 1407 1447 1993 2133 2156 2921 3023 3101 3106 3131", "structure_Å": "Si1 0.00 0.00 2.36; H2 -0.28 0.97 3.45; H3 -1.06 -1.04 2.22; H4 0.90 0.57 1.30; C5 1.49 -1.23 3.12; H6 2.29 -0.49 3.28; C7 0.77 -1.79 4.23; H8 0.48 -1.23 5.12; C9 0.38 -3.10 3.93; H10 -0.28 -3.72 4.53; C11 0.97 -3.48 2.73; H12 0.87 -4.45 2.25; C13 1.74 -2.38 2.16; H14 2.82 -2.60 2.04; Si(s) 1.49 -2.22 0.12"}}, "notes": ["cyclo[CH(SiH3)CHCHCHCH]* is taken as it lands from the gas, with no full bond from its Si to the slab. A form with one may be much lower, and may be the one in which it lands on another face."], "notes_on_the_results": {"doubts": ["(Cp)* moves an atom of the slab by 1.29 Å, so it doesn't simply lie on the face as that was cut."]}, "run_times": ["a search for a fragment's poses with the learned potential PET-MAD (98 atoms): 986 s on 16 vCPUs (AMD EPYC).", "a search for a step's saddles with the learned potential PET-MAD (98 atoms): 2,946 s on 16 vCPUs (Intel Xeon).", "rev-vdW-DF2 search for a saddle and its ends in our DFT code, with the learned potential PET-MAD choosing the steps, 2 runs (98 atoms): 812 to 1,116 s each on 16 vCPUs (AMD EPYC).", "rev-vdW-DF2 relaxation of a slab in our DFT code (84 atoms): 23 s on 16 vCPUs (AMD EPYC).", "rev-vdW-DF2 single point on a slab in our DFT code, with a search for lower electronic states, 3 runs (84 to 98 atoms): 18 to 364 s each on 16 vCPUs (AMD EPYC, Intel Xeon).", "r²SCAN+rVV10 single point on a slab in our DFT code, with a search for lower electronic states, 2 runs (84 to 98 atoms): 123 to 213 s each on 16 vCPUs (AMD EPYC, Intel Xeon).", "optB88-vdW single point on a slab in our DFT code, with a search for lower electronic states, 2 runs (84 to 98 atoms): 34 to 47 s each on 16 vCPUs (AMD EPYC).", "RPBE single point on a slab in our DFT code, with a search for lower electronic states, 2 runs (84 to 98 atoms): 23 to 64 s each on 16 vCPUs (AMD EPYC, Intel Xeon).", "searches for saddles and their ends with a learned potential, and not DFT (98 atoms): 29 s on one shared H100.", "rev-vdW-DF2 force constants of an adsorbate by finite differences in our DFT code, 3 runs (98 atoms): 433 to 825 s each on 16 vCPUs (AMD EPYC)."]}